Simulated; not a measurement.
{"material": "amorphous Hf₈₆Zr₁₄ oxide", "family": "amorphous high-κ oxides", "design": {"base": "Hf", "second": "Zr", "second_percent": 14, "third": null, "third_percent": 0, "fourth": null, "fourth_percent": 0, "nitrogen": 0}, "nominal_atomic_percent": {"Hf": 28.67, "O": 66.67, "Zr": 4.67}, "method": "One cell of this glass, which learned potentials quenched from the melt and DFT then relaxed. One cell's values scatter about the glass's. Springs kept the hot anions from pairing. So fast a quench leaves more disorder than a real glass has, and the composition may really crystallise or unmix. VASP then calculated the cells in r²SCAN+rVV10 at one k-point, without spin. A cell counts as relaxed if no force is over 0.15 eV/Å. A learned potential proposes how the ions follow a strain or a field, and directions in which it slides are pinned. That can leave one cell's modulus a fifth too high. The moduli are Voigt's averages, an upper bound. Neighbours are counted within 1.32 times the cation's usual distance to its three nearest anions, and their means are over the cations. The mean bond length averages each kind of bond's median. The formation energy is from the elements' crystals and molecules, whose runs had their own cutoff and k-meshes, with no correction. The electrons' responses are plain r²SCAN's. The spectrum is of independent electrons on a finer mesh, with the empty bands raised by HSE06's shift. Tauc's line is fitted where α is 30,000 to 200,000 per cm, and no gap is given where it ends well below the cells' lowest transitions. The index is at 633 nm, from ε∞ in a finite field, with that spectrum's dispersion.", "check_against_measurements": {"summary": "Against measurements on dense films and bulk glasses of oxides and oxynitrides, this method's mean error, and its root-mean-square error in a change, were: density 1% low and 5% (45 cases); Young's modulus 18% low and 21% (29 cases); index 1% high and 3% (34 cases); dielectric constant κ 3% low and 37% (76 cases); Tauc gap 13% low and 23% (31 cases, and 1 with no value). Over amorphous materials of all sorts, they were 1% high and 2% for 50 bond lengths, and 1% high and 13% for 53 coordination numbers. No formation energy or thermal conductivity was compared.", "properties": {"density": {"bar": "met", "least_change_taken_as_resolved": "12%"}, "Young's modulus": {"bar": "missed, with an error in a change of 21% (23% among films), against a bar of 11% and 64% for predicting no change", "least_change_taken_as_resolved": "26%"}, "refractive index": {"bar": "missed, with an error in a change of 4.1% among films, against a bar of 3.5% and 19% for predicting no change", "least_change_taken_as_resolved": "7%"}, "dielectric constant κ": {"bar": "missed, with an error in a change of 37% (45% among films), against a bar of 15% and 90% for predicting no change", "least_change_taken_as_resolved": "57%"}, "Tauc gap": {"bar": "missed, with an error in a change of 23%, against a bar of 9% and 39% for predicting no change", "least_change_taken_as_resolved": "26%"}, "mean bond length": {"bar": "missed, with an error in a change of 2.7% among films, against a bar of 2% and 22% for predicting no change", "least_change_taken_as_resolved": "4%"}, "mean coordination number": {"bar": "missed, with an error in a change of 13% (15% among films), against a bar of 10% and 69% for predicting no change", "least_change_taken_as_resolved": "17%"}}}, "atoms_in_the_cell": {"Hf": 29, "O": 68, "Zr": 5}, "density_g_per_cm3": 8.878, "youngs_modulus_gpa": 151.79, "mean_coordination": 6.294, "mean_bond_length_angstrom": 2.095, "formation_energy_ev_per_atom": -3.726, "static_dielectric_constant": 18.26, "refractive_index": 2.108, "tauc_gap_ev": 5.357, "bulk_modulus_gpa": 144.151, "shear_modulus_gpa": 57.301, "electronic_dielectric_constant": 4.311, "hse06_gap_between_levels_at_gamma_ev": 5.14, "failures": [], "structure_from_the_learned_potential": {"cubic_cell_side_angstrom": 10.81, "positions_angstrom": {"Hf": [[3.026, 1.717, 4.583], [9.496, 9.878, 6.227], [10.129, 3.929, 1.243], [2.483, 8.757, 1.877], [7.582, 8.913, 8.71], [0.501, 0.584, 2.659], [0.148, 2.412, 5.948], [6.946, 3.791, 8.969], [5.814, 10.239, 4.695], [8.401, 1.781, 3.624], [1.305, 10.097, 8.594], [3.135, 4.044, 1.541], [10.004, 9.134, 0.224], [1.496, 8.663, 5.031], [6.128, 8.734, 1.326], [6.315, 3.632, 1.838], [4.504, 6.202, 10.22], [8.539, 4.905, 4.651], [3.696, 0.898, 1.462], [8.752, 8.72, 3.31], [1.083, 5.043, 3.985], [7.19, 1.101, 0.063], [7.31, 7.331, 5.896], [4.522, 4.055, 6.904], [2.206, 3.159, 9.23], [1.214, 6.643, 10.524], [4.796, 0.647, 8.701], [4.6, 8.692, 7.438], [9.853, 4.958, 7.736]], "O": [[8.4, 7.929, 1.483], [1.746, 1.124, 5.937], [4.559, 2.696, 2.286], [10.039, 2.215, 2.373], [9.812, 10.141, 2.011], [7.121, 1.641, 2.001], [2.659, 4.986, 10.392], [1.204, 4.556, 1.906], [0.605, 6.084, 8.478], [8.263, 5.307, 9.207], [7.877, 10.485, 7.462], [5.359, 8.294, 5.361], [2.821, 8.355, 6.516], [0.365, 3.29, 10.374], [5.309, 4.961, 8.818], [5.074, 10.639, 6.621], [7.661, 9.945, 10.711], [3.049, 7.276, 0.573], [4.264, 2.97, 5.331], [6.939, 9.784, 2.851], [1.671, 10.066, 3.606], [1.861, 10.624, 1.123], [8.787, 3.123, 8.129], [5.678, 9.583, 8.989], [3.186, 5.162, 3.378], [7.106, 0.978, 5.013], [6.276, 7.219, 10.638], [5.085, 0.782, 10.735], [10.26, 10.596, 9.658], [1.431, 1.254, 9.003], [6.764, 1.53, 8.797], [1.284, 6.625, 5.311], [0.93, 8.497, 9.739], [10.321, 8.817, 4.595], [4.905, 5.016, 1.098], [8.909, 2.111, 10.7], [8.896, 2.802, 5.381], [4.329, 0.346, 3.687], [8.842, 8.198, 7.141], [3.278, 10.102, 8.558], [8.116, 4.657, 1.235], [3.969, 2.433, 8.283], [6.347, 5.766, 4.852], [9.022, 7.903, 9.782], [0.625, 7.986, 1.332], [6.352, 7.597, 7.686], [8.514, 6.907, 4.154], [7.425, 3.601, 3.554], [10.272, 5.818, 0.281], [6.393, 3.107, 10.74], [3.967, 5.866, 6.073], [10.057, 0.696, 4.447], [8.316, 5.617, 6.572], [6.439, 3.317, 7.021], [0.424, 3.25, 7.81], [2.681, 4.49, 7.72], [0.579, 9.49, 6.838], [1.51, 3.268, 4.652], [10.005, 4.842, 3.23], [2.94, 7.91, 3.653], [7.781, 9.251, 5.075], [2.988, 2.451, 0.219], [3.577, 7.177, 8.649], [4.314, 9.637, 1.433], [5.572, 7.361, 2.57], [9.87, 1.017, 7.125], [10.491, 4.637, 5.787], [2.181, 1.834, 2.691]], "Zr": [[8.26, 6.352, 0.146], [10.211, 1.853, 9.198], [2.29, 6.393, 7.174], [4.571, 6.535, 4.123], [7.735, 1.678, 6.879]]}}, "structure_relaxed_by_dft": {"cubic_cell_side_angstrom": 10.792, "positions_angstrom": {"Hf": [[3.029, 1.729, 4.558], [9.485, 9.86, 6.221], [10.099, 3.931, 1.234], [2.474, 8.742, 1.876], [7.568, 8.899, 8.706], [0.504, 0.591, 2.649], [0.153, 2.4, 5.925], [6.945, 3.772, 8.961], [5.806, 10.218, 4.693], [8.388, 1.775, 3.604], [1.303, 10.072, 8.595], [3.111, 4.02, 1.538], [9.989, 9.113, 0.232], [1.496, 8.655, 5.025], [6.124, 8.736, 1.314], [6.287, 3.616, 1.844], [4.49, 6.188, 10.216], [8.509, 4.89, 4.646], [3.69, 0.89, 1.445], [8.736, 8.71, 3.307], [1.071, 5.037, 3.979], [7.169, 1.107, 0.056], [7.3, 7.318, 5.892], [4.53, 4.065, 6.902], [2.202, 3.164, 9.201], [1.208, 6.613, 10.521], [4.784, 0.649, 8.674], [4.591, 8.671, 7.435], [9.834, 4.949, 7.73]], "O": [[8.377, 7.923, 1.48], [1.755, 1.109, 5.913], [4.538, 2.672, 2.288], [10.013, 2.205, 2.347], [9.793, 10.128, 2.013], [7.106, 1.632, 1.99], [2.653, 4.969, 10.372], [1.193, 4.579, 1.891], [0.614, 6.064, 8.485], [8.261, 5.293, 9.192], [7.86, 10.467, 7.457], [5.352, 8.277, 5.349], [2.818, 8.359, 6.507], [0.365, 3.293, 10.352], [5.303, 4.944, 8.824], [5.082, 10.634, 6.614], [7.641, 9.924, 10.697], [3.042, 7.252, 0.582], [4.268, 2.967, 5.334], [6.921, 9.777, 2.848], [1.686, 10.044, 3.579], [1.844, 10.604, 1.105], [8.781, 3.119, 8.098], [5.668, 9.571, 8.978], [3.171, 5.136, 3.382], [7.112, 0.963, 4.999], [6.253, 7.218, 10.615], [5.08, 0.773, 10.71], [10.234, 10.573, 9.641], [1.431, 1.249, 8.99], [6.747, 1.533, 8.775], [1.275, 6.623, 5.303], [0.934, 8.479, 9.748], [10.31, 8.819, 4.58], [4.888, 5.003, 1.113], [8.874, 2.137, 10.658], [8.888, 2.801, 5.357], [4.326, 0.342, 3.68], [8.836, 8.179, 7.136], [3.275, 10.084, 8.536], [8.088, 4.636, 1.224], [3.966, 2.439, 8.267], [6.35, 5.742, 4.846], [9.009, 7.884, 9.772], [0.615, 7.959, 1.351], [6.342, 7.587, 7.677], [8.506, 6.898, 4.149], [7.409, 3.585, 3.545], [10.236, 5.812, 0.293], [6.357, 3.096, 10.726], [3.98, 5.88, 6.079], [10.06, 0.707, 4.439], [8.306, 5.615, 6.567], [6.439, 3.319, 7.011], [0.436, 3.239, 7.792], [2.675, 4.49, 7.686], [0.576, 9.467, 6.839], [1.502, 3.254, 4.628], [9.977, 4.811, 3.223], [2.928, 7.88, 3.647], [7.768, 9.235, 5.076], [2.985, 2.441, 0.204], [3.572, 7.17, 8.644], [4.301, 9.618, 1.432], [5.573, 7.351, 2.566], [9.855, 1.008, 7.105], [10.481, 4.631, 5.778], [2.174, 1.846, 2.663]], "Zr": [[8.23, 6.342, 0.153], [10.203, 1.848, 9.177], [2.283, 6.395, 7.163], [4.561, 6.519, 4.106], [7.72, 1.676, 6.856]]}}, "run_times": ["melt and quench on the learned potential PET-MAD-S 1.6 (with VASP's single points, to correct its pressure), 6 runs (99 to 102 atoms): 6,508 to 8,771 s each on 4 vCPUs (AMD EPYC).", "r²SCAN+rVV10 relaxation in VASP, 6 runs (99 to 102 atoms): 244 to 1,533 s each on 16 vCPUs (AMD EPYC, Intel Xeon).", "r²SCAN response to a field in VASP, 4 runs (99 to 102 atoms): 1,252 to 1,990 s each on 16 vCPUs (AMD EPYC, Intel Xeon).", "r²SCAN+rVV10 force constants in VASP, 4 runs (99 to 102 atoms): 608 to 1,003 s each on 16 vCPUs (AMD EPYC, Intel Xeon).", "r²SCAN+rVV10 elastic constants in VASP, 6 runs (99 to 102 atoms): 886 to 2,136 s each on 16 vCPUs (AMD EPYC, Intel Xeon).", "HSE06 levels in VASP, 4 runs (99 to 102 atoms): 185 to 416 s each on 16 vCPUs (AMD EPYC, Intel Xeon).", "r²SCAN optical spectrum in VASP, 4 runs (99 to 102 atoms): 508 to 844 s each on 16 vCPUs (AMD EPYC, Intel Xeon)."]}